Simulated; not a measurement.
{"formula": "MnCN2", "space_group": "R-3m", "property": "quasiparticle band gap", "method": {"name": "G₀W₀ from r²SCAN, without phonons or spin–orbit coupling, but for the values that name the coupling", "program": "VASP 6.6.1", "known_error": "In our tests on 16 magnetic insulators of 3d metals, G₀W₀ from r²SCAN missed the measured gap, mostly an optical one, by 0.35 eV on average and by 1.1 at worst, and was usually too narrow."}, "notes": ["Whether the gap is direct is judged in the zone of the magnetic cell, which is twice as large as the crystal's primitive cell and folds its bands.", "Excitations within a partly filled d shell can absorb light far below this gap.", "VASP gives the quasiparticle levels, in the ground state's magnetic order, and our own scripts extrapolate them in k-points and basis and interpolate them between k-points.", "The remaining notes are on the crystal's structure and ground state.", "A real form can lie above another if it is made at high pressure or temperature. DFT can also misrank two forms, as r²SCAN puts rutile above anatase, and hcp Co above bcc.", "r²SCAN can choose the wrong magnetic order, or give one to a crystal that really has none."], "structure": {"cell": {"a": 3.325, "c": 14.279}, "sites": [["Mn", "3a", 0, 0, 0], ["C", "3b", 0, 0, 0.5], ["N", "6c", 0, 0, 0.4139]], "relaxed_in": "r²SCAN", "starting_structure": "a measured one from the Crystallography Open Database"}, "values": {"band_gap_eV": 3.68, "gap_type": "indirect", "least_direct_gap_eV": 4.01, "numerical_error_eV": 0.08, "band_gap_with_spin_orbit_eV": 3.68, "band_gap_in_r²SCAN_eV": 1.93, "quasiparticle_weight_at_valence_top": 0.74, "quasiparticle_weight_at_conduction_bottom": 0.75}, "measured": ["Measured: band gap 3.4 eV (powder, 295 K, N K-edge X-ray emission and absorption)."], "ground_state": {"method": "r²SCAN", "program": "our DFT code", "energy_above_hull_meV_per_atom": 6, "band_gap_eV": 1.92, "magnetic_order": "antiferromagnetic"}, "notes_on_the_results": {"notes": ["By their charge within the atoms' spheres, the states at the top are 42% N p and 37% Mn d, and those at the bottom 51% Mn d. In these runs r²SCAN's own gap is 1.93 eV. The electrons' permittivity ε∞, in the RPA on r²SCAN's orbitals, is 4.4 on the finest mesh, and 4.0 on the one before. The quasiparticles' weights Z are 0.74 at the top and 0.75 at the bottom.", "Convergence: meshes of 16 and 32 k-points, with the screening and the empty bands cut off at 100 eV, put the two edge states 3.77 eV apart. Extrapolating the mesh changes that by −0.01 eV, and extrapolating the basis by −0.08 eV. These steps are numerical, and only their sum is G₀W₀'s gap. The basis's effect was found on a coarse mesh, with cutoffs of up to 400 eV, and carried to these states by a fit on their orbitals. The gap's numerical error is about ±0.08 eV, mostly from the basis.", "With spin–orbit coupling and the spins along c, the gap is 3.68 eV. The shifts are those of like states in PBEsol+U, at the edges' k-points and others near them in energy. They are found in a fixed potential, so any reordering of the d orbitals is left out. Self-consistent r²SCAN+U was tried first, but didn't finish, or didn't reach this state or find its like levels.", "The remaining notes are on the crystal's structure and ground state.", "The crystal lies 6 meV per atom above another structure of this formula, one from our own calculations in space group P6_3/mmc."]}, "run_times": {"this_property": ["Our DFT code, r²SCAN single point with band energies (8 atoms, 432 k-points, bands at 4 k-points, spin-polarised): 9 s on 4 vCPUs (Intel Xeon)."]}}